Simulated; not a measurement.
{"series": "O between two crystals of RhAl(110)", "what_changes": "its amount", "about": "These values are gathered from the members' own records, and the series may have further members that aren't given here. A pair of members is compared in the methods that have both. The methods disagree on it if two put it in opposite orders, each by more than any stated margin, and it's otherwise too close to tell if one is within that margin. Signs are counted likewise. A percentage is null where the mean size is within the margin. Agreement between methods doesn't show that they're right.", "quantities": [{"quantity": "the specific resistance at 300 K, in fΩ m²", "methods_and_checks": ["Landauer transmission at zero bias between perfect leads, by plane-wave DFT, with every method on one structure. The value is 1/G − (1/G₁ + 1/G₂)/2, where G₁ and G₂ are the ballistic conductances of the two leads alone. A join with foreign atoms is in the lowest form that was found with the conductors' faces free to rearrange, and not as a process would leave it. Leads of one conductor are aligned or twinned, so their clean join has no ordinary grain boundary and little or no resistance, whereas two conductors' has its own. Its values can differ twofold between nearly tied forms, or between repeats. This method missed its lab check. On sharp joins of 27 pairs of elemental metals, the main method differed from the resistances measured in cold, mostly sputtered multilayers by a factor of 1.8 on average, with 16 too high, and several off by over threefold. A magnet counted by a quarter of the sum of its two spins' resistances. Without the 4 pairs that mix most in those samples the mean factor was 1.6. Where two pairs' measurements differ by over 75%, it ordered them rightly 83% of the time. Through a layer of h-BN it was many orders of magnitude under the one measurement, whose transferred sheet may not have been in clean contact. We found no usable measurement for a conducting liner, a residue or a compound's join."], "members": [{"member": "about 3 O atoms per nm²", "note": "It has 3.2 per nm². From the bottom up, the repeat's layers of atoms around the O are 5 Al + 5 Rh / 5 Al + 5 Rh / 5 Al + 4 Rh + 2 O / 5 Rh + 4 Al / 5 Al + 5 Rh, with 2.1, 2.1, 2.1 and 2.1 Å between their mean heights. The plane there that the fewest bonds between the leads' atoms cross has 90% as many as in the lower crystal, counting a bond as fading from 2.66 to 2.97 Å. Other forms, in r²SCAN: 3.15 (0.00 J/m² higher) and 2.86 (0.01 J/m² higher).", "r²SCAN": 3.44, "PBEsol": 3.4, "LAK": 3.51}, {"member": "about 7.5 O atoms per nm²", "note": "It has 8.0 per nm². From the bottom up, the repeat's layers of atoms around the O are 5 Al + 5 Rh / 5 Rh + 4 Al / 2 O + 1 Al / 3 Al + 3 Rh / 3 O + 1 Al / 5 Rh + 4 Al / 5 Al + 5 Rh, with 2.1, 1.2, 0.9, 0.9, 1.3 and 2.1 Å between their mean heights. The plane there that the fewest bonds between the leads' atoms cross has 67% as many as in the lower crystal, counting a bond as fading from 2.66 to 2.97 Å. Other forms, in r²SCAN: 4.3 (0.01 J/m² higher) and 4.81 (0.08 J/m² higher).", "r²SCAN": 4.56, "PBEsol": 4.34, "LAK": 4.83}, {"member": "about 15 O atoms per nm²", "note": "It has 14.3 per nm². The given form has 8 more of the conductor's atoms than two perfect faces. That takes diffusion, so a real interface needn't reach it. From the bottom up, the repeat's layers of atoms around the O are 7 Rh + 3 Al (over 0.6 Å) / 4 Al + 4 O / 5 O + 4 Al / 7 Rh + 3 Al / 5 Al + 5 Rh, with 2.1, 1.1, 2.1 and 2.2 Å between their mean heights. The plane there that the fewest bonds between the leads' atoms cross has 7% as many as in the lower crystal, counting a bond as fading from 2.66 to 2.97 Å. r²SCAN's resistance is with spin, and with moments of up to 0.4 μB at or near the join. Without spin the same structure has 12.6 fΩ m² (11% less). PBEsol and LDA lost those moments, which may be an artefact of r²SCAN, so the value without spin is the one to compare across methods. In PBEsol and LDA: some or all of the moments that the run started with faded. The largest moment between the leads is 0.4 μB in r²SCAN, 0.0 μB in PBEsol and 0.0 μB in LDA. Other forms, in r²SCAN: 15.5 (0.10 J/m² higher, and with no moments).", "r²SCAN": 14.2, "PBEsol": 10.6, "LDA": 10.5}], "agreement": {"margin": 0.02, "all methods": {"on_each_member's_sign": {"agree": 3, "disagree": 0}, "on_each_pair's_order": {"agree": 3, "disagree": 0}}, "PBEsol against r²SCAN": {"on_each_member's_sign": {"agree": 3, "disagree": 0}, "on_each_pair's_order": {"agree": 3, "disagree": 0}, "mean_difference": -1.29, "mean_absolute_difference_as_percent_of_the_mean_size": 17.4, "mean_absolute_difference_in_changes_between_members_as_percent_of_their_mean_size": 33.1}, "LAK against r²SCAN": {"on_each_member's_sign": {"agree": 2, "disagree": 0}, "on_each_pair's_order": {"agree": 1, "disagree": 0}, "mean_difference": 0.17, "mean_absolute_difference_as_percent_of_the_mean_size": 4.3, "mean_absolute_difference_in_changes_between_members_as_percent_of_their_mean_size": 17.9}}}, {"quantity": "the least work of separation that was found, with the foreign atoms free to take either face, in J/m²", "methods_and_checks": ["Plane-wave DFT, at 0 K, with the other methods as single points. A join with foreign atoms is in the lowest form that was found with the conductors' faces free to rearrange, and not as a process would leave it. Leads of one conductor are aligned or twinned, so their clean join has no ordinary grain boundary and little or no resistance, whereas two conductors' has its own. Its values can differ twofold between nearly tied forms, or between repeats. The work of separation is the least that was found for a cut at the join, with the foreign atoms free to take any place on either face, so a fast crack may need more. The leads' atoms only relax after each such move, though that can rebuild a face. None comes from or goes to the bulk on parting, so the faces keep any vacancies of the join. Works of adhesion missed our lab check, on 12 similar pairs, nearly all with Cu. Clean cells at 0 K differed from the measurements, most of which were made hot, by 99% of their size on average (10 too high)."], "members": [{"member": "about 3 O atoms per nm²", "note": "It has 3.2 per nm². From the bottom up, the repeat's layers of atoms around the O are 5 Al + 5 Rh / 5 Al + 5 Rh / 5 Al + 4 Rh + 2 O / 5 Rh + 4 Al / 5 Al + 5 Rh, with 2.1, 2.1, 2.1 and 2.1 Å between their mean heights. The plane there that the fewest bonds between the leads' atoms cross has 90% as many as in the lower crystal, counting a bond as fading from 2.66 to 2.97 Å. On parting, 1 Al of the leads moved by over 1 Å (up to 2.7), and the work includes whatever that rebuilding gains.", "r²SCAN": 3.18, "PBEsol": 3.37, "RPBE": 2.48}, {"member": "about 7.5 O atoms per nm²", "note": "It has 8.0 per nm². From the bottom up, the repeat's layers of atoms around the O are 5 Al + 5 Rh / 5 Rh + 4 Al / 2 O + 1 Al / 3 Al + 3 Rh / 3 O + 1 Al / 5 Rh + 4 Al / 5 Al + 5 Rh, with 2.1, 1.2, 0.9, 0.9, 1.3 and 2.1 Å between their mean heights. The plane there that the fewest bonds between the leads' atoms cross has 67% as many as in the lower crystal, counting a bond as fading from 2.66 to 2.97 Å. On parting, 1 Al of the leads moved by over 1 Å (up to 1.6), and the work includes whatever that rebuilding gains.", "r²SCAN": 2.38, "PBEsol": 2.58, "RPBE": 1.61}, {"member": "about 15 O atoms per nm²", "note": "It has 14.3 per nm². The given form has 8 more of the conductor's atoms than two perfect faces. That takes diffusion, so a real interface needn't reach it. From the bottom up, the repeat's layers of atoms around the O are 7 Rh + 3 Al (over 0.6 Å) / 4 Al + 4 O / 5 O + 4 Al / 7 Rh + 3 Al / 5 Al + 5 Rh, with 2.1, 1.1, 2.1 and 2.2 Å between their mean heights. The plane there that the fewest bonds between the leads' atoms cross has 7% as many as in the lower crystal, counting a bond as fading from 2.66 to 2.97 Å. On parting, 8 Al of the leads moved by over 1 Å (up to 3.0), and the work includes whatever that rebuilding gains.", "r²SCAN": 1.57, "PBEsol": 1.66, "RPBE": 0.96}], "agreement": {"margin": 0.05, "all methods": {"on_each_member's_sign": {"agree": 3, "disagree": 0}, "on_each_pair's_order": {"agree": 3, "disagree": 0}}, "PBEsol against r²SCAN": {"on_each_member's_sign": {"agree": 3, "disagree": 0}, "on_each_pair's_order": {"agree": 3, "disagree": 0}, "mean_difference": 0.16, "mean_absolute_difference_as_percent_of_the_mean_size": 6.7, "mean_absolute_difference_in_changes_between_members_as_percent_of_their_mean_size": 6.8}, "RPBE against r²SCAN": {"on_each_member's_sign": {"agree": 3, "disagree": 0}, "on_each_pair's_order": {"agree": 3, "disagree": 0}, "mean_difference": -0.693, "mean_absolute_difference_as_percent_of_the_mean_size": 29.2, "mean_absolute_difference_in_changes_between_members_as_percent_of_their_mean_size": 9.9}}}]}